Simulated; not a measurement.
{"formula": "LaHg2Cd", "space_group": "Fm-3m", "property": "optical response and colour of a metal", "method": {"name": "r²SCAN", "program": "dft", "known_error": "In our tests on 21 metals, its reflectance near 633 nm missed the measured one by 4 percentage points in the median, but by 19 to 28 in copper, TiN and AuAl₂, and in an earlier test by 38 in VN."}, "notes": ["The spectrum is that of independent particles, without local fields or spin–orbit coupling. The free electrons' damping isn't calculated, but taken as 0.1 eV. The transitions between bands are smeared by 0.1 eV, and their lifetimes, which would smooth peaks and dips, are left out.", "A reflectance is a flat surface's at normal incidence, and the colour is that of its mirror reflection in daylight. They and ε are means over polarisations. The film is free-standing and has that mean ε, and the sunlight is AM1.5G. The sphere is far smaller than the wavelength, and a value for a range is a mean over photon energy. The dip is the lowest clear local minimum from 390 to 750 nm, and its place is only rough.", "r²SCAN misplaces the f levels of La, so the transitions from or to them are unreliable.", "The lowest plasmon is taken as the first energy at which ε₁ rises through zero with an ε₂ under 2, or under 5 if that zero is sharp. The strongest peak of energy loss can lie far higher. Over 8 eV ε₁ often grazes zero, so the plasmon can be many eV wide, and another zero could have counted. Its energy hasn't been tested against measurement."], "values": {"unscreened_plasma_energy_of_free_electrons_eV": 5.98, "lowest_plasmon_eV": 9.14, "interband_onset_eV": null, "reflectance_percent": {"450 nm": 47, "550 nm": 53, "633 nm": 69, "650 nm": 72}, "permittivity_at_633_nm": {"ε1": -9.9, "ε2": 8.8}, "dip_in_reflectance": {"wavelength_nm": 470, "reflectance_percent": 46}, "interband_ε2": {"0.5 eV": 19, "0.75 eV": 42, "1 eV": 52, "1.25 eV": 40, "1.5 eV": 18, "2 eV": 8.2, "3 eV": 13, "5 eV": 4.7}, "plasmonic_quality_−ε1/ε2_at_633_nm": 1.1, "colour_CIELAB": {"L*": 79, "a*": 9, "b*": 8, "C*": 12}, "sunlight_absorbed_by_an_opaque_piece_percent": 32, "daylight_through_a_10_nm_film_percent": 40, "absorption_of_a_small_sphere_in_water_um2_per_um3": {"400 to 700 nm": 22, "700 to 1350 nm": 3.2}, "mean_interband_ε2_from_800_to_2500_nm": 38}, "structure": {"cell": {"a": 7.391}, "sites": [["La", "4a", 0, 0, 0], ["Hg", "8c", 0.25, 0.25, 0.25], ["Cd", "4b", 0.5, 0.5, 0.5]], "relaxed_in": "r²SCAN", "starting_structure": "a calculated one from the Materials Project"}, "ground_state": {"method": "r²SCAN", "program": "dft", "energy_above_hull_meV_per_atom": 0, "magnetic_order": "none"}, "notes_on_the_results": {"notes": ["With the transitions between bands, the lowest plasmon lies at 9.14 eV, where the mean ε₁ rises through zero and ε₂, with the free electrons' part, is 1.6.", "Up to 8 eV, the mean ε₂ of the transitions between bands has local peaks of 53 at 1.0 eV, 13 at 3.1 eV and 3.5 at 7.0 eV. It is already over 1 at 0.3 eV, the lowest energy that is looked at, so no onset is given. A clear window, in which it stays under 1 just above the plasmon, is looked for only where the plasmon lies under 5 eV.", "The absorption of a small sphere of it in water has no strong, clear peak between 0.5 and 5 eV, but rises to 111 μm² per μm³ by 5 eV. The sphere's plasmon needs ε₁ near −3.5 and a small ε₂."]}, "run_times": {"this_property": ["r²SCAN single point with independent-particle optics (4 atoms, 9×9×9 k-mesh, 77 bands, k·p interpolation between the k-points): 26 s on 4 vCPUs (Intel Xeon)."]}}